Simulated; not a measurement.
{"film": "amorphous In–Ga–Zn oxide (In:Ga:Zn = 5:1:6)", "defect": "an added water molecule", "series": "Water molecules in amorphous In–Ga–Zn oxide (In:Ga:Zn = 5:1:6), from site to site", "method": "Plane-wave PAW DFT in our DFT code, at the one k-point (¼, ¼, ¼) and at the film's own fixed lattice. r²SCAN found the structures, with the middle of a smooth cutoff at 330 eV in the searches and then at 540 eV. HSE06, DD-PBE0 and HISS are single points at those structures, at 510 eV. DD-PBE0 has 1/ε∞ = 0.256 of exact exchange, by the film's calculated ε∞, and HISS is a double range-separated hybrid. An even number of electrons was relaxed without spin, and then tested for a lower magnetic state in r²SCAN, but not in the hybrids. \"HSE06, relaxed\" is no single point, but has each structure converged again in HSE06. At each charge DFT relaxed starting structures about the site. Where a first round of those gave a form of the wanted sort, with an even number of electrons, a learned potential proposed more. The lowest form of that sort was taken, which needn't be the lowest in the cell. Where hops were searched, it then settled, step by step, into any lower minimum that it reaches with its charge kept, either over less than 0.2 eV or, if that minimum is no hop away, by a way no higher than its lowest hop. The film wasn't annealed about it. Only the neutral molecule was searched, whole or split into two hydroxyls. For those, each H in turn was also tried on every O within 6 Å of the chosen one, so they needn't be neighbours. The first starts lay within about 3.5 Å of the chosen O, and were followed wherever they relaxed to. No dispersion correction was added, which would lower a molecule's energy in the film. Its turning and rattling are treated as harmonic vibrations, which is crude in a wide void. A formation energy counts from the free molecule at rest. The edges are from a 2×2×2 mesh through Γ. Electrons that spread over more than a quarter of the atoms are the band's, and give no value. Atoms' charges and spins, lengths and harmonic wavenumbers are r²SCAN's, the last with all but the defect's own atoms held. A free energy adds the ideal gases, those atoms' modes and an O₂'s spin states, less the chosen O's three modes for each O of the film that those atoms include or replace, and no other change in the film's vibrations or edges. To see whether the glass itself had relaxed, each of r²SCAN's forms was undone and relaxed, which can miss a gain. A form one hop away wasn't, and may include one. It's the end of a hop that was recorded, and others may end lower. In, Ga and Zn count as bonded to O, F or N within 2.65, 2.35 and 2.5 Å, and to Cl within 0.35 more. Two anions are bonded within 2.1 Å, or 2.3 with Cl. A metal's count of O leaves out an added O₂. Its bond to O is broken or made if it passes that length by 0.15 Å on both sides. Coordinates are in Å from the middle of the defect's anions, or from the O that has most of a lone hole, as are a form's distances to the chosen site and to other forms. The film's change leaves out any atom that is added or taken out, with its bonds.", "film's_making": "The film is modelled by 7 cubic, periodic and stoichiometric cells of 162 atoms, with no surface and no hydrogen of their own. A learned potential cooled each from a melt, at 10 K/ps from 1,900 to 700 K, at no pressure. 1 more of this film's cells was dropped for beginning to crystallise. r²SCAN relaxed the cells to zero pressure, though a cube keeps a shear stress of about 1 GPa, and aged them: it put a vacancy (neutral, and +2) or a proton at each O, or a hydride beside each metal atom, relaxed, undid that and relaxed again, and kept any form that was over 0.04 eV lower with no O–O or metal–metal bond. A wider search can still find lower ones. A sputtered or ALD film isn't made so, and its structure may differ.", "known_errors": "At 30 sites of ten such defects in three compositions, r²SCAN's search was repeated with up to twice the starts and other random shakes. Of their 55 forms, 51 kept their energy within 0.05 eV. The other four differed by 0.3 to 0.5 eV (20 to 35% of r²SCAN's mean gap), two each way, so a search can miss a lower form. In cells four times as large, relaxed again in r²SCAN at the lower cutoff and with no new search, 55 formation energies moved by 0.13 eV, and 39 levels by 0.12 (root mean squares; both about 9% of that gap). Those of charged added O, of two holes and of two trapped electrons moved by up to 0.5. At the same structures, 16 r²SCAN levels differed in VASP by 0.04 eV, and 47 formation energies by 0.08 (root mean squares; 3 and 6% of that gap).", "lab_check": "No energy or level of this defect in an amorphous film was compared with a measurement, so those and their trends with composition are unchecked. In crystals, the enthalpies of making Zn(OH)₂, GaOOH and In(OH)₃ from their metals' oxides and water vapour were compared with measured ones, at 298 K and with r²SCAN's harmonic modes. HSE06's were 20% off (0.14 eV for each H₂O; a root mean square), within our bar of 0.2 eV, DD-PBE0's 19%, HISS's 18% and r²SCAN's 6%. HSE06's changes between metals were off by 97% of the measured changes (0.2 eV), which misses our bar of 50%, mostly as it binds GaOOH's water too weakly. The other hybrids' were about as far off, and r²SCAN's by 25%.", "cell": {"atoms": "In30 Ga6 Zn36 O90", "side_Å": 12.75, "film's_density_g/cm³": 6.14}, "site": "cell 6, site 85, an O that was chosen beside its cell's widest void", "cell's_gap_eV": {"r²SCAN": 1.11, "HSE06": 2.22, "DD-PBE0": 2.97, "HISS": 3.1, "HSE06, relaxed": 2.29}, "charges": [{"charge": "0", "starting_structures": "177", "it_is": "two hydroxyls", "its_anions": [{"atom": "O", "its_metals_(and_how_many_O_each_has)": "In at 2.18 Å (6 O), In at 2.29 Å (6 O), In at 2.34 Å (5 O)", "Bader_charge_e": -1.27}, {"atom": "O", "its_metals_(and_how_many_O_each_has)": "Zn at 1.98 Å (5 O), In at 2.18 Å (6 O)", "Bader_charge_e": -1.23}], "hydrogen": [{"nearest_O_Å": 0.971, "next_O_Å": 2.1, "between_those_O_Å": 2.67, "nearest_O's_metals": "Zn at 1.98 Å (5 O), In at 2.18 Å (6 O)", "other_H_Å": 4.188, "Bader_charge_e": 0.56}, {"nearest_O_Å": 0.982, "next_O_Å": 1.91, "between_those_O_Å": 2.89, "nearest_O's_metals": "In at 2.18 Å (6 O), In at 2.29 Å (6 O), In at 2.34 Å (5 O)", "other_H_Å": 4.188, "Bader_charge_e": 0.59}], "from_the_chosen_site_Å": 2.77, "film's_change": {"furthest_move": "O by 0.73 Å", "move_over_0.5_Å": "2 O and 1 Zn", "bonds_broken": "2 In–O and 3 Zn–O", "bonds_made": "3 In–O and 3 Zn–O"}, "atoms_within_3.5_Å_xyz": "O 0.31 0.03 -1.36; O -0.31 -0.03 1.36; In 0.38 -1.69 0.14; H -1.22 -0.34 1.50; In 0.39 2.12 -0.74; H 0.96 -0.18 -2.07; O -1.78 2.02 0.16; O 2.20 1.53 0.49; O -1.52 -2.42 -0.19; O 2.29 -1.50 0.90; In -1.69 0.32 -2.54; Zn 0.12 -0.22 3.29; Ga 3.33 -0.13 0.43; O -3.18 -0.24 -1.22", "its_own_atoms'_wavenumbers_cm⁻¹": [3660, 3387, 1050, 935, 839, 720, 454, 417, 341, 330, 288, 197], "formation_energy_eV": {"r²SCAN": -0.91, "HSE06": -0.65, "DD-PBE0": -0.67, "HISS": -0.88, "HSE06, relaxed": -0.65}, "to_add_for_a_free_energy_eV": {"against": "0.01 bar of H₂O", "100 °C": 0.85}, "lowest_form_of_the_other_sort": {"it_is": "a whole molecule", "its_anions": [{"atom": "O", "its_metals_(and_how_many_O_each_has)": "In at 2.31 Å (6 O)", "Bader_charge_e": -1.28}], "hydrogen": [{"nearest_O_Å": 0.975, "next_O_Å": 2.01, "between_those_O_Å": 2.97, "nearest_O's_metals": "In at 2.31 Å (6 O)", "other_H_Å": 1.631, "Bader_charge_e": 0.63}, {"nearest_O_Å": 0.991, "next_O_Å": 1.64, "between_those_O_Å": 2.57, "nearest_O's_metals": "In at 2.31 Å (6 O)", "other_H_Å": 1.631, "Bader_charge_e": 0.63}], "from_the_chosen_site_Å": 3.25, "film's_change": {"furthest_move": "O by 0.34 Å"}, "atoms_within_3.5_Å_xyz": "O 0.00 0.00 0.00; H -0.82 0.52 -0.09; H 0.56 0.30 0.76; In 1.07 -0.33 -2.02; O 1.77 0.11 1.86; O -0.88 0.21 -2.42; O 1.92 -1.83 -0.68; O -2.10 -1.94 -0.40; O -2.43 1.69 0.19; Ga 2.58 -1.29 0.98; O 2.33 1.28 -1.54; Zn -1.68 -2.11 1.54; O 0.09 3.05 0.61; Zn 1.74 2.58 -0.18; O -1.52 -0.59 2.66; Zn 0.30 0.09 3.17; In -0.10 -3.18 -0.67; Zn -2.70 0.71 1.94", "its_own_atoms'_wavenumbers_cm⁻¹": [3538, 3173, 1528, 912, 704, 653, 332, 264, 166], "formation_energy_eV": {"r²SCAN": -0.58, "HSE06": -0.23, "DD-PBE0": -0.25, "HISS": -0.36, "HSE06, relaxed": -0.23}, "to_add_for_a_free_energy_eV": {"against": "0.01 bar of H₂O", "100 °C": 0.84}}}], "two_hydroxyls_over_the_whole_molecule_eV": {"r²SCAN": -0.32, "HSE06": -0.42, "DD-PBE0": -0.42, "HISS": -0.52, "HSE06, relaxed": -0.42}, "notes": ["At charge 0, the film doesn't go back once the defect is undone, but in r²SCAN stays 0.07 eV over where it began."], "note_on_the_runs": "A run of rough relaxations has up to four, with the time of all and the steps of the longest.", "run_times": ["rough r²SCAN relaxations of a search, in our DFT code, 48 runs (162 to 165 atoms): 68 to 2,672 s each on 4 vCPUs (AMD EPYC, Intel Xeon).", "relaxations with a learned potential, and not DFT (165 atoms): 8 s on one shared H100.", "r²SCAN relaxation and single point, in our DFT code, 4 runs (162 to 165 atoms): 183 to 205 s each on 8 vCPUs (AMD EPYC).", "single points in HSE06, DD-PBE0, HISS, with the search for lower states, in our DFT code, 2 runs (165 atoms): 42 to 57 s each on one H100.", "HSE06 relaxation and single point, in our DFT code, 2 runs (165 atoms): 22 to 34 s each on one H100.", "r²SCAN force constants by finite differences, in our DFT code, 3 runs (162 to 165 atoms): 189 to 1,353 s each on 8 vCPUs (AMD EPYC, Intel Xeon).", "the molecule H₂O in each method, with its modes, in our DFT code (3 atoms): 229 s on 8 vCPUs (AMD EPYC 9755).", "rough r²SCAN relaxations of a search, in our DFT code (162 atoms): 48 s on 8 vCPUs (AMD EPYC).", "single points in HSE06, DD-PBE0, HISS, with the search for lower states, in our DFT code (162 atoms): 60 s on one H200.", "HSE06 relaxation and single point, in our DFT code (162 atoms): 27 s on one H200.", "single points in r²SCAN, HSE06, DD-PBE0, HISS, with the search for lower states, in our DFT code (162 atoms): 116 s on one H200.", "single points in HSE06, with the search for lower states, in our DFT code (162 atoms): 39 s on one H200."]}